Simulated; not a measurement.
{"formula": "Pr2AuP3", "space_group": "Pnma", "property": "band gap", "method": {"name": "HSE06, without phonons or spin–orbit coupling", "program": "our DFT code", "known_error": "In our tests HSE06 closed several narrow gaps, of up to 0.3 eV, and an optical one of 0.75 eV. A zero can also be false where the real crystal has a lower symmetry."}, "notes": ["The remaining notes are on the crystal's structure and ground state.", "Pr is calculated as trivalent, with its 4f electrons held in the core, so their moment and levels are left out. Its PAW file is pslibrary's, regenerated with an added f projector that was set by agreement with VASP.", "The ground state's values with spin–orbit coupling are our DFT code's without it, plus the changes that VASP finds in r²SCAN, since our DFT code can't add it with our PAW files that hold 4f electrons in the core."], "values": {"band_gap_eV": 0.0}, "structure": {"cell": {"a": 7.793, "b": 4.217, "c": 16.391}, "sites": [["Pr", "4c", 0.0917, 0.25, 0.2064], ["Pr", "4c", 0.2356, 0.25, 0.4791], ["Au", "4c", -0.0034, 0.25, 0.6433], ["P", "4c", 0.036, 0.25, 0.9048], ["P", "4c", 0.2031, 0.25, 0.7975], ["P", "4c", 0.3857, 0.25, 0.0918]], "relaxed_in": "r²SCAN", "starting_structure": "a measured one from the Crystallography Open Database"}, "ground_state": {"method": "r²SCAN", "program": "our DFT code", "energy_above_hull_meV_per_atom": 40, "band_gap_eV": 0.0, "band_gap_with_spin_orbit_eV": 0.0, "magnetic_order_without_4f_moments": "none"}, "run_times": {"this_property": ["Our DFT code, HSE06 single point with band energies (24 atoms, 30 k-points, bands at 6 k-points): 7.0 min on 32 vCPUs (AMD EPYC)."]}}